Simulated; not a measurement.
{"property": "core-level binding energies and their shifts (XPS)", "surface": "amorphous Si₃N₄ with 4.3 NH₂ and 4.3 NH per nm²", "species": "SiHCl3 (trichlorosilane), adsorbed whole. Its Si is bonded to 1 N of the surface. It accepts 2 hydrogen bonds. Within the slab 1 N–H bond opened and 1 N–H bond formed.", "structure_from": "r²SCAN+rVV10 in our DFT code relaxed it, after a search with a learned potential. It's the lowest structure found in which the adsorbate stays whole, and its reactions, which may lead lower, weren't searched for. In that functional it lies at -0.93 eV from the clean slab and the free adsorbate.", "series": ["Core levels after adsorption of the chlorosilanes on amorphous Si₃N₄ with 4.3 NH₂ and 4.3 NH per nm², changing the number of Cl"], "slab": "The slab was cut from a glass that learned NEP potentials quenched from the melt, and that r²SCAN+rVV10 relaxed to zero stress. Its lower part is held, and the cut bonds there are capped with H. The learned PET-MAD-S 1.6 annealed both the glass and the slab's top, and r²SCAN+rVV10 then chose among several forms. Here its cell has 32 Si, 46 N, 29 H and 3 Cl in all, on 1.16 nm², which makes 0.86 of the added species per nm². This is one patch of 1.2 nm² of one glass, whose sites differ from each other and from other patches'. Its top has tetrahedra that share an edge, which may be unusually reactive. The clean face is metastable, as a rearranged form of a slab of 105 atoms lies about 2.9 eV lower in r²SCAN+rVV10.", "definition": "A binding energy is the energy that takes one electron out of that atom's core shell, with the other electrons relaxed and the nuclei held, as in the main line of an X-ray photoelectron spectrum (XPS). It counts from the clean face's vacuum level, with the substrate's own lines held where they are on the clean face, as spectra are aligned in practice. A measured spectrum counts from the sample's Fermi level, and so lies several eV lower, so it's the distances between the lines here, the substrate's included, that compare with one. A shift is this line less the other, so that a positive one is a higher binding energy. Its initial-state part is the change in the depth of the shell's Kohn–Sham level without a hole, and its final-state part is the rest, which is negative where the hole is better screened. Satellites, multiplets and vibrations are left out.", "method": "Plane-wave PAW DFT in VASP 6.6.1, in r²SCAN, HSE06 and PBEsol, all on that one structure, with a cutoff of 450 eV, real-space projectors, Gaussian smearing of 0.05 eV, the Γ point, and the Coulomb kernel cut off across the vacuum. The PAW files are Si_GW, N_GW, H and Cl_GW. Each energy is the difference of two self-consistent total energies, with and without the hole (ΔSCF). The hole is spherical and has no spin, and the rest of the core is frozen. The runs have no spin. The electron leaves the slab. Our own classical correction turns the thin slab, with a hole in every cell, into a thick solid with one hole. It treats the hole as a charge in a layered dielectric (after Komsa and Pasquarello, Phys. Rev. Lett. 110, 095505, 2013), whose permittivity is the slab's own answer to a field in r²SCAN. With a hole the bands' fillings are held, with few or no empty bands, so VASP's warnings of too few bands and of their order are expected. The energy is minimised until a step gains under 3 meV, or for at most 16 steps (twice, if those still gain over 30), in PBEsol from the ground state's orbitals, and then in each other functional from the last one's. That aims at the state which grows out of the ground state, though where the hole pulls an empty level down, electrons can drift into it. Charges are Bader's, from critic2, and count the hole's own. They're only a rough guide to a shift, since a hole makes its atom's basin swell, and the border between two atoms of one element moves easily. So a species' gain of Bader electrons overstates what the hole draws from the slab, most of all where its atom is bonded to the surface. A bond here is a distance within about 0.4 Å of the sum of two covalent radii.", "scale": "The calculation gives only differences, so each functional is made to match one measured line of each element, which no shift depends on: Si 2p3/2 at 107.1 eV in SiH4 gas (our estimate from the 107.3 eV that Ozaki et al., 2016 give for Si 2p, which we take for the doublet's centre); Cl 2p3/2 at 207.39 eV in HCl gas (as given by Beach, 1985); N 1s at 405.52 eV in NH3 gas (as given by Jana and Herbert, 2023).", "known_errors": "Our lab check was on OH, water and small molecules on oxides, half of them on TiO₂. r²SCAN missed 14 measured shifts between two lines of one element in one sample by 0.30 eV on average, or 11% of their mean size (HSE06 by 0.31 eV and PBEsol by 0.29 eV), and by 1.1 at most, and had the right sign in 14 of the 14 of 0.2 eV or more. It missed 4 distances between lines of unlike elements by 0.34 eV on average, or 0.16% (HSE06 by 0.26 eV and PBEsol by 0.53 eV), and by 0.5 at most. That met our own marks. It had no case like this one, with such a species on this sort of substrate, so these values' errors may be larger. On the molecules by which we chose the PAW files, r²SCAN's shifts differed on average from those of all-electron PySCF, whose whole core relaxes, by 0.18 eV for Si (7%; 6 molecules; 0.11 eV in the final-state part alone), 0.09 eV for Cl (3%; 7 molecules; 0.03 eV in the final-state part alone) and 0.04 eV for N (1%; 8 molecules; 0.02 eV in the final-state part alone). In tests on a few insulators and semiconductors, a line moved by 0.03 eV on average and 0.16 at most with the holes twice as far apart, at the same coverage (21 holes, in PBEsol); by 0.03 eV on average and 0.10 at most with a thicker slab (9 holes, in PBEsol); by 0.01 eV on average and 0.08 at most with a finer k-mesh (15 holes, in PBEsol); by 0.03 eV on average and 0.13 at most with a cutoff of 600 eV and exact projectors (9 holes, in r²SCAN). Between our thin slabs of one compound, the distance of the substrate's own lines from each other varies by up to about 0.4 eV (0.7 in SrTiO₃). No shift of a surface species from a free molecule was checked against measurements, and such a one also has the error of the face's vacuum level. The lines are for this coverage, and include the field of the species in the other cells. In three PBEsol tests outside metals, a quarter of the coverage moved a line by 0.14 to 0.37 eV, or 14 to 27% of the species' change to the vacuum level. A line also depends on its structure: bonds 0.02 Å shorter moved one molecule's Hf 4f by 0.22 eV.", "substrate": {"about": "Its own lines are of a hole on one atom near the clean slab's middle, which is only 5 Å under its outermost atoms, moved by their initial-state shifts to the mean of that element's atoms there.", "binding_energy_eV": {"Si 2p3/2": {"r²SCAN": 105.23, "HSE06": 105.27, "PBEsol": 105.11}, "N 1s": {"r²SCAN": 401.02, "HSE06": 401.07, "PBEsol": 401.17}}, "standard_deviation_of_those_atoms'_levels_in_r²SCAN_eV": {"Si": 0.29, "N": 0.36}, "electronic_permittivity_in_the_slab's_middle_in_r²SCAN": 4.1, "change_of_the_vacuum_level_from_the_clean_face's_in_r²SCAN_eV": 1.51}, "lines": [{"line": "Si 2p3/2", "atom": "Si1", "which_is": "Si in SiHCl3, bonded to H and 3 Cl, and to N of the surface", "atoms_like_it_with_itself": 1, "bond_lengths_ang": {"H": [1.47], "Cl": [2.1, 2.3, 2.31], "surface N": [1.72]}, "height_over_the_clean_face's_outermost_heavy_atom_ang": 0.6, "binding_energy_eV": {"r²SCAN": 105.89, "HSE06": 105.96, "PBEsol": 105.73}, "shifts": [{"from": "the substrate's own line", "eV": {"r²SCAN": 0.66, "HSE06": 0.69, "PBEsol": 0.62}, "initial-state_part_in_r²SCAN_eV": 0.46, "final-state_part_in_r²SCAN_eV": 0.2}, {"from": "free SiHCl3's Si bonded to H and 3 Cl", "eV": {"r²SCAN": -3.65, "HSE06": -3.64, "PBEsol": -3.65}, "initial-state_part_in_r²SCAN_eV": -2.33, "final-state_part_in_r²SCAN_eV": -1.32}], "in_r²SCAN": {"bader_charge_without_and_with_the_hole_e": [2.83, 2.23], "species'_gain_of_bader_electrons_with_the_hole": 0.35, "correction_for_the_hole's_images_already_included_eV": 2.66}}, {"line": "Cl 2p3/2", "atom": "Cl2", "which_is": "Cl in SiHCl3, bonded to Si", "atoms_like_it_with_itself": 2, "bond_lengths_ang": {"Si": [2.31]}, "height_over_the_clean_face's_outermost_heavy_atom_ang": 1.4, "binding_energy_eV": {"r²SCAN": 201.96, "HSE06": 201.92, "PBEsol": 202.03}, "shifts": [{"from": "free SiHCl3's Cl bonded to Si", "eV": {"r²SCAN": -4.64, "HSE06": -4.67, "PBEsol": -4.56}, "initial-state_part_in_r²SCAN_eV": -3.26, "final-state_part_in_r²SCAN_eV": -1.38}], "in_r²SCAN": {"bader_charge_without_and_with_the_hole_e": [-0.79, 0.0], "species'_gain_of_bader_electrons_with_the_hole": 0.12, "range_of_the_like_atoms'_initial-state_shifts_from_this_one_eV": [0.0, 0.25], "correction_for_the_hole's_images_already_included_eV": 2.77}}, {"line": "Cl 2p3/2", "atom": "Cl3", "which_is": "Cl in SiHCl3, bonded to Si", "atoms_like_it_with_itself": 1, "bond_lengths_ang": {"Si": [2.1]}, "hydrogen_bonds": ["accepted from N, 2.34 Å from the H"], "height_over_the_clean_face's_outermost_heavy_atom_ang": 2.0, "binding_energy_eV": {"r²SCAN": 203.35, "HSE06": 203.33, "PBEsol": 203.34}, "shifts": [{"from": "free SiHCl3's Cl bonded to Si", "eV": {"r²SCAN": -3.26, "HSE06": -3.27, "PBEsol": -3.25}, "initial-state_part_in_r²SCAN_eV": -2.02, "final-state_part_in_r²SCAN_eV": -1.24}], "in_r²SCAN": {"bader_charge_without_and_with_the_hole_e": [-0.76, 0.0], "species'_gain_of_bader_electrons_with_the_hole": 0.15, "correction_for_the_hole's_images_already_included_eV": 2.81}}, {"line": "N 1s", "atom": "N4", "which_is": "surface N bonded to H and Si, and to Si of the species", "atoms_like_it_with_itself": 1, "bond_lengths_ang": {"H": [1.01], "Si": [1.72], "species Si": [1.72]}, "height_over_the_clean_face's_outermost_heavy_atom_ang": -0.9, "binding_energy_eV": {"r²SCAN": 401.4, "HSE06": 401.42, "PBEsol": 401.46}, "shifts": [{"from": "the substrate's own line", "eV": {"r²SCAN": 0.38, "HSE06": 0.35, "PBEsol": 0.3}, "initial-state_part_in_r²SCAN_eV": 0.09, "final-state_part_in_r²SCAN_eV": 0.29}], "in_r²SCAN": {"bader_charge_without_and_with_the_hole_e": [-1.98, -1.59], "correction_for_the_hole's_images_already_included_eV": 2.49}}, {"line": "N 1s", "atom": "N5", "which_is": "surface N bonded to 3 H and Si", "atoms_like_it_with_itself": 1, "bond_lengths_ang": {"H": [1.02, 1.03, 1.06], "Si": [1.83]}, "hydrogen_bonds": ["donated to Cl, 2.34 Å from the H", "donated to N, 1.76 Å from the H"], "height_over_the_clean_face's_outermost_heavy_atom_ang": 0.0, "binding_energy_eV": {"r²SCAN": 404.97, "HSE06": 405.03, "PBEsol": 404.83}, "shifts": [{"from": "the substrate's own line", "eV": {"r²SCAN": 3.95, "HSE06": 3.96, "PBEsol": 3.66}, "initial-state_part_in_r²SCAN_eV": 2.89, "final-state_part_in_r²SCAN_eV": 1.06}], "in_r²SCAN": {"bader_charge_without_and_with_the_hole_e": [-1.52, -1.45], "correction_for_the_hole's_images_already_included_eV": 2.52}}], "agreement_of_the_functionals": {"shifts_whose_sign_they_agree_on": 6, "shifts_whose_sign_they_disagree_on": 0, "their_mean_span": "0.10 eV, or 4% of the shifts' mean size"}, "clean_face's_top_atoms'_binding_energies_in_r²SCAN_eV": ["N bonded to 2 H and Si, 1.0 Å deep: 402.50", "Si bonded to 4 N, 2.6 Å deep: 105.38", "N bonded to H and 2 Si, 2.2 Å deep: 401.38", "N bonded to 3 Si, 3.2 Å deep: 400.43", "N bonded to 3 Si, 3.0 Å deep: 401.13"], "structure": {"about": "In Å, with z along the outward normal. The atoms with lines are numbered, and the rest of the species and the slab's nearest atoms follow.", "cell_ang": [[10.728, 0.0, 0.0], [0.593, 10.854, 0.0], [0.0, 0.0, 21.0]], "atoms": ["Si1 0.00 0.00 0.00", "Cl2 -2.09 0.51 0.85", "Cl3 0.34 -1.55 1.38", "N4 -0.78 -0.49 -1.45", "N5 -1.26 -3.75 -0.57", "H 0.43 1.34 0.43", "Cl 2.11 -0.22 -0.90", "H -1.75 -0.19 -1.35", "H -1.40 -4.63 -0.09", "H -0.63 -3.16 -0.02", "H -2.19 -3.25 -0.67", "Si -0.55 -1.18 -3.00", "Si -0.69 -4.08 -2.29", "H -1.09 2.70 -0.78", "H 2.93 -1.36 -2.89", "N -2.21 -1.34 -3.58", "H -7.36 -2.61 -1.05", "N -3.56 -2.44 -1.42", "H 4.27 1.50 -1.20", "N -2.22 -4.10 -3.17", "N 0.35 -5.47 -2.10", "N 0.24 -2.73 -2.82", "H -3.39 -1.54 -1.00", "N 0.31 -0.12 -4.12", "H -6.02 -1.74 -1.47", "N -1.63 1.61 -3.68", "N -1.15 3.37 -1.54", "Si -2.69 0.29 -3.98", "H -4.38 -2.86 -1.00", "N 2.67 -1.67 -3.82", "N -6.45 -2.66 -1.50"]}, "run_times": ["the ground state of a slab in VASP, in PBEsol and then r²SCAN and then HSE06, with its answer to a field (110 atoms): 600 s on 16 vCPUs (Intel Xeon).", "a core hole of a slab in VASP, in PBEsol and then r²SCAN and then HSE06, 5 runs (110 atoms): 237 to 275 s each on 16 vCPUs (Intel Xeon)."]}